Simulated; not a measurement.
{"formula": "As2TeSe2", "space_group": "C2/m", "property": "point defect", "of": {"defect": "interstitial Te"}, "method": {"name": "r²SCAN+rVV10 supercell at one k-point, searched from several starting structures in PBEsol, corrected for its size, and set against HSE06's band edges", "program": "VASP 6.6.1, with our DFT code for the band edges and the permittivity, and pydefect 0.10.1 for the correction", "known_error": "This sort of defect wasn't checked systematically, but donors' levels deeper than 0.1 eV were 0.4 eV from measured ones on average, and anion vacancies' 0.6 eV; formation energies were 0.5 eV off for Schottky and Frenkel pairs, nearly all in halides, and a like calculation of neutral oxygen vacancies was 0.8 eV off."}, "notes": ["Charges from 0 to −2 were calculated, in a supercell of 50 atoms whose images lie 9.5 Å apart. There, at one mean-value k-point, away from Γ, VASP relaxed eleven defect structures with PBEsol, and then, with r²SCAN+rVV10, the best at each charge that the defect held. A relaxation stops, often at its first step in the second functional, once it is predicted to gain under 4 meV more in the first or 8 meV in the second, and that gain is counted. One that runs out of steps may have up to 50 meV left. The size correction (after Kumagai and Oba) uses a static permittivity of 16 to 173 by axis.", "The remaining notes are on the crystal's structure and ground state.", "Without spin–orbit coupling, a narrow gap in r²SCAN+rVV10 of a compound of Sb, Te, Hg or Tl can be too wide as well as too narrow."], "caution": "Some of these results are doubtful; see the notes after them.", "structure": {"cell": {"a": 14.327, "b": 3.842, "c": 9.507, "beta": 94.86}, "sites": [["As", "4i", 0.1178, 0, 0.4333], ["As", "4i", 0.2952, 0, 0.8632], ["Te", "4i", 0.4738, 0, 0.7213], ["Se", "4i", 0.1373, 0, 0.9653], ["Se", "4i", 0.2662, 0, 0.3298]], "relaxed_in": "r²SCAN+rVV10", "starting_structure": "a calculated one, made by putting other elements into a structure from the Materials Project or the Crystallography Open Database and relaxing it with the learned potential PET-OMat"}, "values": {"stable_charges": null, "transition_levels": null, "formation_energy_with_fermi_level_at_valence_band_top_eV": null, "formation_energy_with_fermi_level_in_mid_gap_eV": null}, "ground_state": {"method": "r²SCAN+rVV10", "program": "our DFT code", "energy_above_hull_meV_per_atom": 2, "magnetic_order": "none"}, "notes_on_the_results": {"notes": ["The perfect crystal gains by a distortion that a defect or a carrier set off in another calculation, so it is probably unstable at 0 K, and these numbers are for the undistorted form.", "The band edges are HSE06's, by our DFT code, 1.0 eV apart. Aligned by the mean electrostatic potential, HSE06's valence-band top lies 0.13 eV below r²SCAN+rVV10's, and its conduction-band bottom 0.15 eV above r²SCAN+rVV10's, whose gap is 0.71 eV with the supercell's settings. These values leave out spin–orbit coupling, which narrows the ground state's gap by 0.06 eV. Unless it is said below, a deep level stays put while those edges move, so its depth changes by that edge's shift.", "The defect's levels aren't settled, since at a charge of −2 the whole cell rearranged. Started from the same rearrangement, the perfect supercell gains nothing that matters in PBEsol, so the rearrangement is the defect's own, and reaches too far for this cell.", "The study goes on without counting those runs of the defect, so none of the numbers below is settled. That leaves no calculated state at a charge of −2, though one there may be stable. It may lie far lower, so any formation energy below may be far too high, and any charge beyond those that were calculated is a guess. The states that are counted give no level in the gap.", "At a charge of 0, it has 3 As at 2.74 to 2.80 Å and 1 Se at 3.22 Å, and one Se atom has moved 3.4 Å away from it.", "Formation energy, not settled: 1.26 eV with the Fermi level in mid-gap (1.26 eV at the valence-band top and 1.26 eV at the conduction-band bottom), under the conditions of growth that favour the defect most, with a chemical potential, counted from the element at 0 K, of 0.00 eV for Te, in equilibrium with elemental Te. Under the conditions that favour it least, it costs 0.01 eV more. These energies put the crystal 2 meV per atom above its competing phases of other formulas, which is within the functional's error, so it is taken as level with them, which narrows the chemical potentials' range or fixes them.", "At a charge of 0 and −2 at least one starting structure didn't settle, or rearranged the whole cell, and is left out. No run was made at a positive charge, since the search stops where PBEsol shows no level of the defect's own for more holes, so such a state isn't ruled out.", "Only its likeliest places were calculated, so a lower one may have been missed. At a charge of 0 it has pushed one Se so far that it may have taken that atom's site, and left that atom as the interstitial. The two may then cost less apart. Only the nearest neighbours are listed, so longer bonds may be left out."]}, "run_times": {"this_property": ["Our DFT code, r²SCAN single point, 2 runs (10 atoms): 8 s (40 k-points) and 13 s (144 k-points) on 4 vCPUs (AMD EPYC).", "Our DFT code, r²SCAN single point with band energies (10 atoms, 108 k-points, bands at 158 k-points): 12 s on 16 vCPUs (AMD EPYC).", "Our DFT code, r²SCAN single point with band energies, 4 runs (10 atoms): from 11 s (108 k-points, bands at 11 k-points) to 17 s (80 k-points, bands at 4 k-points) on 4 vCPUs (AMD EPYC), summing to 56 s.", "Our DFT code, HSE06 single point with band energies (10 atoms, 60 k-points, bands at 8 k-points): 3.5 min on 16 vCPUs (AMD EPYC).", "Our DFT code, r²SCAN DFPT Γ-point phonons, permittivity and Born charges with their ground state (10 atoms, 108 k-points, further k-points of its own for the field's response): 2.0 min on 16 vCPUs (AMD EPYC).", "Our DFT code, r²SCAN DFPT Γ-point phonons with their ground state (10 atoms, 432 k-points): 2.4 min on 16 vCPUs (AMD EPYC).", "pydefect, finite-size charge corrections, 3 runs: 3 to 4 s each on 4 vCPUs (Intel Xeon), summing to 11 s.", "Its runs, timed or not, include those on the perfect crystal, and any on an element, but not those behind its hull of competing phases."]}}